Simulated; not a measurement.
{"formula": "Sr8TlIn2", "space_group": "C2/m", "property": "magnetic ground state among collinear orders", "method": {"name": "r²SCAN", "program": "dft", "known_error": "On metals with no moment on V to Ni or in an f shell in our tests, it told rightly whether a magnet has a net moment or is an antiferromagnet in 4 of 7, gave moments to 7 of 18 that have no magnetic order, and made weak magnets' moments several times too large. Its competing phases and elements may have used any of our builds. Put on one zero, their energies agreed within 0.13 meV per atom in nine of ten, but about one magnetic run in fifty ended in another state."}, "notes": ["The moments are spins alone, and a site's is that within a sphere whose radius is about 0.4 of its atom's shortest bond.", "A label such as Sr1 counts that element's sites, in the structure's order.", "The values with spin–orbit coupling rest on a further run, with no atom moved and the spins started along c. All the others leave it out.", "The polarisation is averaged over about 0.1 eV."], "caution": "Some of these results are doubtful; see the notes after them.", "values": {"magnetic_order": "ferromagnetic", "kind_of_order_is_decided_in_this_method": false, "net_moment_μB_per_formula_unit": 0.98, "magnetisation_T": 0.025, "site_moments_μB": {"Sr1": 0.06, "Sr3": 0.04, "Sr4": 0.03, "Tl": -0.15, "In": -0.05}, "spin_polarisation_at_fermi_level_percent": 90, "with_spin_orbit": {"sizes_of_spin_moments_μB": {"Tl": 0.15}, "net_spin_moment_μB_per_formula_unit": 0.97}, "without_it_on_the_same_k_points": {"sizes_of_spin_moments_μB": {"Tl": 0.15}, "net_spin_moment_μB_per_formula_unit": 0.93}, "list_of_orders": [{"order": "parallel spins", "energy_meV_per_magnetic_atom": 0}, {"order": "spins opposed in all of the Tl–Tl pairs at 8.10 Å", "energy_meV_per_magnetic_atom": 29}, {"order": "no moments", "energy_meV_per_magnetic_atom": 75}]}, "structure": {"cell": {"a": 20.459, "b": 5.826, "c": 8.103, "beta": 109.61}, "sites": [["Sr", "4i", 0.0976, 0, 0.4445], ["Sr", "4i", 0.1659, 0, 0.9577], ["Sr", "4i", 0.2967, 0, 0.6959], ["Sr", "4i", 0.4721, 0, 0.2109], ["Tl", "2a", 0, 0, 0], ["In", "4i", 0.3191, 0, 0.3017]], "relaxed_in": "r²SCAN", "starting_structure": "a calculated one from the Alexandria database"}, "ground_state": {"method": "r²SCAN", "program": "dft", "energy_above_hull_meV_per_atom": 0}, "notes_on_the_results": {"notes": ["By their coarse meshes of k-points, the list's energies can be several meV off.", "The magnetic order is undecided, since a rougher run with opposed spins, which are slight within the atomic spheres, ended near or below parallel spins and wasn't followed up. The values are for the lowest of the other states. DFT often gives a metal weak moments that the real one lacks, so this one's may not be real.", "No state is clearly lower than this one, of those found from eight collinear starts. The list's distances and energies, per Tl, are from rougher runs with fewer k-points, on the structure relaxed from parallel spins. With the two compared states relaxed and with the full k-points, the best other state lies 21 meV per Tl higher. Most of the moment lies outside the spheres of the atoms that count as magnetic, so these energies aren't couplings between those atoms' spins. One rougher run, whose opposed spins are slight within the atomic spheres, ended 3.9 meV per Tl above parallel spins, and isn't counted among the other states. So parallel spins may lead by less or not at all.", "It isn't a half-metal: the minority spin has a gap of 0.21 eV, but the Fermi level lies 0.05 eV above it."]}}